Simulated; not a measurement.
{"reaction": "[In(H₂O)₆]³⁺ + C₂H₄NO₂⁻ ⇌ [In(C₂H₄NO₂)(H₂O)₄]²⁺ + 2 H₂O", "what": "Binding of C₂H₄NO₂⁻, to give In(III) with 1 × acetohydroxamate, at a net charge of +2", "ligand": {"name": "acetohydroxamate", "as_a_neutral_molecule": "C₂H₅NO₂", "SMILES_without_its_movable_protons,_and_with_its_donors_numbered": "CC(=[O:1])[N-:3][O-:2]"}, "about": "An equilibrium in water at 25 °C and infinite dilution, of the sort that decides what wet etches, cleans and polishes dissolve and keep in solution. A complex here has one central atom, and is given in its lowest form found, with whatever number of bound waters that has. Ions and ligands are crossed to fill series, so many of these species would really precipitate, polymerise or react further, or form too slowly to be seen, and none of that is considered.", "series": ["Binding of C₂H₄NO₂⁻, to give M(III) with 1 × acetohydroxamate, at a net charge of +2", "Binding of L, with a charge of −1, to give In(III) with 1 × L, at a net charge of +2", "Binding of C₂H₄NO₂⁻, to give In(III) with n × acetohydroxamate, at a net charge of +3 − n"], "method": {"solvent": "There are two models of the water, both inside a continuum. The fuller one gives each solute 12 explicit outer waters, beyond any that are bound to its centre. The other has no outer waters. The continuum has no hydrogen bonds, and hydrates small or highly charged ions too weakly, so without outer waters a reaction that neutralises charge is often too favourable by many powers of ten.", "structures": "The learned potential OrbMol-v2, with a cheap continuum and corrections from DFT, searched the number of bound waters, the donors, the protons' places, the shape and the conformation. The lowest forms were then relaxed in B3LYP-D4 by PySCF, in C-PCM water with SMD's radii, with def2-SVP on H to F, def2-TZVP on heavier atoms (less the main groups' f functions), and diffuse functions on N, chalcogens and halogens. They were ranked by their free energy in ωB97M-V, the main method, less 8 kJ/mol for each bound water, which is our estimate of its gain from outer waters. The lowest was given outer waters, as were any close second and any likely form with one or two more bound waters, which may last only among outer ones. The lowest of those was then taken, by that method and the potential's vibrations, or by DFT's own where those were in doubt. It's used in every method. The model with no outer waters uses the form from which that cluster was begun, which needn't be its own lowest. Except under its clusters, a species is described below as it is with no outer waters.", "outer_waters": "The learned potential searched about 250 arrangements of the outer waters on that form, and B3LYP-D4 relaxed the whole of the likeliest cluster in which the solute keeps its protons and ligands. Its vibrations are from one-sided differences of DFT's forces, less the potential's estimate of their anharmonic error. A solute X has the chemical potential of X(H₂O)₁₂, less that of (H₂O)₁₂ at a twelfth of the liquid's concentration. One minimum so stands for the liquid's many arrangements. Bound waters may come off as it relaxes, which leaves more than 12 outer ones, and those further ones are subtracted at water's own chemical potential. The solute's conformation isn't searched again among the waters, so it may keep an inner hydrogen bond that they would really open. A free ligand, or an ion with only water's ligands, usually has the mean of two or three independent searches. Any CCSD(T) value with outer waters is ωB97M-V's, plus what CCSD(T) changes in the reaction without them, in which each proton is for this counted as H₃O⁺ less H₂O. There is none if a species has another form among the waters.", "free_energies": "All methods share the terms for nuclear motion: a rigid rotor with B3LYP-D4's unscaled harmonic vibrations, from differences of its forces, with Grimme's free-rotor entropy for modes under about 100 cm⁻¹. Small imaginary wavenumbers, which waters' nearly free turns often give, count as real. The terms include the spin's multiplicity and the symmetry number, which for a complex and its clusters is that of its donors on the nearest ideal polyhedron, halved if it's chiral and its ligand isn't. A linear complex has the whole molecule's, if that is larger. Other forms, conformers and orbital degeneracy aren't counted. Solutes are at 1 mol/L, and water is the pure liquid.", "energies": "Final energies are single points by PySCF, in the def2-TZVPD basis with density fitting, in SMD's continuum of water at 25 °C, with SMD18's radii for Br and I and at least 2 Å for each metal. Elements past Kr have def2's scalar-relativistic core potentials, and there is no other relativity, no spin–orbit coupling and no counterpoise correction. The second continuum is C-PCM, with 1.2 times the van der Waals radii (1.32 Å for H, and at least 2.4 Å for metals) and no surface tensions. The values in a vacuum are on the same structures. There most ions with two or more negative charges don't bind their last electrons, which only the basis holds in. CCSD(T) is a composite estimate of its basis limit in a vacuum, with ωB97M-V's solvation energy added: Hartree–Fock in quadruple zeta, MP2's correlation extrapolated from triple and quadruple zeta (both by PySCF), and Psi4's DLPNO-CCSD(T) less its local MP2 in triple zeta, with its normal cut-offs, but for a tight one on pairs and looser ones on triples. The bases are jun-cc-pV(n+d)Z for H, B to F and Al to Cl, cc-pwCVnZ for the d block, and aug-cc-pwCVnZ less its highest diffuse shell for the heavier p block, with core potentials from Cu on. The d block's outer cores and the heavier p block's d shells are correlated, and other cores are frozen. On 14 small reactions of ours, the local approximation was 0.014 eV (0.6% of their mean size) from canonical CCSD(T) on average, and at most 0.04 eV (3%), and bound every complex a little too weakly.", "water": "With outer waters, a water molecule's chemical potential is the step from (H₂O)₁₂ to (H₂O)₁₃, by the means of about 16 searches of each. Without them, it's that of one molecule in the continuum, at 55.34 mol/L.", "properties": "Charges, spins and Wiberg's bond orders are of ωB97M-V's orbitals in SMD, in intrinsic atomic orbitals that are built on the free atoms' Hartree–Fock orbitals. The frontier levels are that calculation's too, where the lowest empty one is often a diffuse state, and the dipole is about the centre of mass.", "tests": "Of 464 species that were searched again with twice the starts, 13 came out over 14 kJ/mol lower with outer waters, which is 2.5 powers of ten in a constant, and 13 as much higher. The largest fall was 25 kJ/mol. Of 925 searches of outer waters on ions that had several, 1 ended over 25 kJ/mol above their middle one, or the lower of two. Such a stray is left out, but wouldn't be noticed in a complex with a ligand, which nearly always has only one. In 189 reactions with no outer waters, ωB97M-V/def2-QZVPPD was 2.9 kJ/mol from the main method on average (4.2% of their free energies' mean size). In 189 reactions with no outer waters, ωB97M-V by Psi4 was 0.9 kJ/mol from the main method on average (1.3% of their free energies' mean size).", "runs": "The runs below include those on rival forms, whose warnings needn't apply to the forms that are used."}, "results": [{"model": "with 12 outer waters", "equation": "[In(H₂O)₆]³⁺ + C₂H₄NO₂⁻ ⇌ [In(C₂H₄NO₂)(H₂O)₄]²⁺ + 2 H₂O", "known_error": "Against 553 binding constants that were measured, or follow from measured constants, ωB97M-V's values with 12 outer waters were 2.5 powers of ten off on average (50% of their mean size), with a mean error of +1.8. The other methods' average misses were: PBE0-D3(BJ) 3.3, r²SCAN-D4 2.9, CCSD(T) 2.5 (on 131). Between like-charged cases that differ only in the ion or the ligand, the 2741 changes were off by 67% of their measured mean size, and 92% of the 1754 of a power of ten or more had the right sign. Within one oxidation state, the 2708 changes were off by 67% of their measured mean size, and 92% of the 1736 of a power of ten or more had the right sign. The check of ωB97M-V, whose marks were 2 powers of ten, 50% and 85%, was missed. For the 172 with a ligand that we class, like this one, as binding by two donors, the mean error was +2.3, with a standard deviation of 1.8. For the 51 with this case's charges, the mean error was +0.3, with a standard deviation of 2.1. For the 17 with this ion, the mean error was +0.4, with a standard deviation of 2.4. For the 3 with this ligand, the mean error was +2.6.", "scatter": "Independent searches of one solute's outer waters scatter by about 6 kJ/mol, which here is a standard deviation of about 1.4 in the value.", "log₁₀ K of binding": {"ωB97M-V": 11.5, "PBE0-D3(BJ)": 12.2, "r²SCAN-D4": 10.9, "CCSD(T)": 13.0}, "agreement": "The 4 methods agree in sign, and span 2.1, or 18% of ωB97M-V's value. They share the structures and the model of the water, whose errors aren't in that spread."}, {"model": "with no outer waters", "equation": "[In(H₂O)₆]³⁺ + C₂H₄NO₂⁻ ⇌ [In(C₂H₄NO₂)(H₂O)₄]²⁺ + 2 H₂O", "known_error": "Against 553 binding constants that were measured, or follow from measured constants, ωB97M-V's values with no outer waters were 9.3 powers of ten off on average (185% of their mean size), with a mean error of +9.3. The other methods' average misses were: PBE0-D3(BJ) 10.0, r²SCAN-D4 10.1, LC-ωPBE-D3(BJ) 10.4, CCSD(T) 9.1 (on 188). Between like-charged cases that differ only in the ion or the ligand, the 2741 changes were off by 121% of their measured mean size, and 93% of the 1754 of a power of ten or more had the right sign. Within one oxidation state, the 2708 changes were off by 120% of their measured mean size, and 93% of the 1736 of a power of ten or more had the right sign. The check of ωB97M-V, whose marks were 2 powers of ten, 50% and 85%, was missed. For the 172 with a ligand that we class, like this one, as binding by two donors, the mean error was +9.8, with a standard deviation of 4.6. For the 51 with this case's charges, the mean error was +10.5, with a standard deviation of 5.4. For the 17 with this ion, the mean error was +11.2, with a standard deviation of 5.1. For the 3 with this ligand, the mean error was +12.1.", "log₁₀ K of binding": {"ωB97M-V": 23.3, "PBE0-D3(BJ)": 23.2, "r²SCAN-D4": 23.2, "LC-ωPBE-D3(BJ)": 23.6, "CCSD(T)": 24.8}, "agreement": "The 5 methods agree in sign, and span 1.6, or 7% of ωB97M-V's value. They share the structures and the model of the water, whose errors aren't in that spread.", "in_another_continuum": {"ωB97M-V in C-PCM": 33.9}}], "free_energy's_parts_kJ_per_mol": {"ωB97M-V energy in a vacuum": -1422.0, "ωB97M-V SMD solvation": 1303.3, "B3LYP-D4 nuclear motion, with spin and symmetry": -14.2, "total with no outer waters": -132.9, "ωB97M-V change to the model with outer waters": 67.3, "total with 12 outer waters": -65.7}, "species": [{"species": "[In(H₂O)₆]³⁺", "spin": "singlet", "coordination_number": 6, "shape": "octahedral", "bonds_to_the_centre": [{"donor": "H₂O", "B3LYP-D4_lengths_Å": [2.191, 2.192, 2.193, 2.193, 2.197, 2.199], "ωB97M-V_bond_orders": [0.33, 0.33, 0.33, 0.33, 0.33, 0.33]}], "ωB97M-V_charges_e": {"In": 1.79, "H₂O, on average": 0.2}, "most_positive_proton": {"on": "O", "ωB97M-V_charge_e": 0.451, "B3LYP-D4_bond_length_Å": 0.974}, "ωB97M-V_levels_eV": {"highest filled": -13.05, "lowest empty": -0.287}, "ωB97M-V_dipole_D": 6.04, "ωB97M-V_SMD_solvation_energy_kJ_per_mol": -1974.4, "CCSD_T1_diagnostic": 0.0109, "B3LYP-D4_zero_point_energy_kJ_per_mol": 389.9, "symmetry_number": 24, "searched": {"relaxations by the learned potential": 264, "constitutions ranked by DFT": 9, "forms that DFT began to relax": 6}, "other_forms": [{"form": "[In(H₂O)₇]³⁺", "spin": "singlet", "shape": "capped trigonal prismatic", "donors": {"H₂O": 7}, "free_energy_above_it_with_no_outer_waters_kJ_per_mol": {"ωB97M-V": 15.3, "PBE0-D3(BJ)": 21.7, "r²SCAN-D4": 11.4, "LC-ωPBE-D3(BJ)": 23.9}}, {"form": "[In(H₂O)₈]³⁺", "spin": "singlet", "shape": "square antiprismatic", "donors": {"H₂O": 8}, "free_energy_above_it_with_no_outer_waters_kJ_per_mol": {"ωB97M-V": 23.5, "PBE0-D3(BJ)": 35.5, "r²SCAN-D4": 18.6, "LC-ωPBE-D3(BJ)": 40.1}}], "forms_compared_with_outer_waters": {"about": "Each is from its own search, and as DFT left it. Their free energies are by ωB97M-V and the learned potential's vibrations, and are unsure by about 10 kJ/mol. ", "forms": [{"form": "[In(H₂O)₆]³⁺", "spin": "singlet", "shape": "octahedral", "donors": {"H₂O": 6}, "free_energy_kJ_per_mol": 0}, {"form": "[In(H₂O)₈]³⁺", "spin": "singlet", "shape": "dodecahedral", "donors": {"H₂O": 8}}]}, "its_clusters_with_outer_waters": [{"hydrogen_bonds_given_to_the_outer_waters": 12, "hydrogen_bonds_taken_from_them": 3, "ωB97M-V_charge_on_them_e": 0.91, "B3LYP-D4_bonds_to_the_centre_Å": {"H₂O": [2.196, 2.199, 2.2, 2.203, 2.204, 2.215]}, "ωB97M-V_chemical_potential_less_that_with_no_outer_waters_kJ_per_mol": -68.6}, {"hydrogen_bonds_given_to_the_outer_waters": 12, "hydrogen_bonds_taken_from_them": 2, "ωB97M-V_charge_on_them_e": 0.98, "B3LYP-D4_bonds_to_the_centre_Å": {"H₂O": [2.168, 2.185, 2.198, 2.198, 2.219, 2.233]}, "ωB97M-V_chemical_potential_less_that_with_no_outer_waters_kJ_per_mol": -74.7}]}, {"species": "C₂H₄NO₂⁻", "spin": "singlet", "the_ligands'_movable_protons_are_on": {"amide N": 1}, "most_positive_proton": {"on": "N", "ωB97M-V_charge_e": 0.31, "B3LYP-D4_bond_length_Å": 1.021}, "ωB97M-V_most_negative_donor's_charge_e": -0.87, "ωB97M-V_levels_eV": {"highest filled": -7.599, "lowest empty": 1.267}, "ωB97M-V_dipole_D": 9.91, "ωB97M-V_SMD_solvation_energy_kJ_per_mol": -333.8, "CCSD_T1_diagnostic": 0.0193, "B3LYP-D4_zero_point_energy_kJ_per_mol": 171.4, "symmetry_number": 1, "searched": {"relaxations by the learned potential": 132, "constitutions ranked by DFT": 3, "forms that DFT began to relax": 5}, "its_clusters_with_outer_waters": [{"hydrogen_bonds_given_to_the_outer_waters": 1, "hydrogen_bonds_taken_from_them": 6, "ωB97M-V_charge_on_them_e": -0.44, "ωB97M-V_chemical_potential_less_that_with_no_outer_waters_kJ_per_mol": -36.2}, {"hydrogen_bonds_given_to_the_outer_waters": 0, "hydrogen_bonds_taken_from_them": 6, "ωB97M-V_charge_on_them_e": -0.5, "ωB97M-V_chemical_potential_less_that_with_no_outer_waters_kJ_per_mol": -40.7}, {"hydrogen_bonds_given_to_the_outer_waters": 1, "hydrogen_bonds_taken_from_them": 5, "ωB97M-V_charge_on_them_e": -0.44, "ωB97M-V_chemical_potential_less_that_with_no_outer_waters_kJ_per_mol": -32.3}]}, {"species": "[In(C₂H₄NO₂)(H₂O)₄]²⁺", "spin": "singlet", "coordination_number": 6, "shape": "octahedral", "opposite_each_other": ["H₂O and H₂O", "H₂O and O on N of C₂H₄NO₂", "H₂O and carbonyl O of C₂H₄NO₂"], "bonds_to_the_centre": [{"donor": "O on N of C₂H₄NO₂", "B3LYP-D4_lengths_Å": [2.135], "ωB97M-V_bond_orders": [0.46]}, {"donor": "carbonyl O of C₂H₄NO₂", "B3LYP-D4_lengths_Å": [2.17], "ωB97M-V_bond_orders": [0.37]}, {"donor": "H₂O", "B3LYP-D4_lengths_Å": [2.205, 2.207, 2.232, 2.24], "ωB97M-V_bond_orders": [0.32, 0.31, 0.29, 0.29]}], "ωB97M-V_charges_e": {"In": 1.68, "C₂H₄NO₂": -0.44, "H₂O, on average": 0.19}, "the_ligands'_movable_protons_are_on": {"amide N": 1}, "most_positive_proton": {"on": "O", "ωB97M-V_charge_e": 0.45, "B3LYP-D4_bond_length_Å": 0.974}, "ωB97M-V_levels_eV": {"highest filled": -9.344, "lowest empty": -0.051}, "ωB97M-V_dipole_D": 11.63, "ωB97M-V_SMD_solvation_energy_kJ_per_mol": -943.4, "CCSD_T1_diagnostic": 0.0147, "B3LYP-D4_zero_point_energy_kJ_per_mol": 438.0, "symmetry_number": 1, "searched": {"relaxations by the learned potential": 176, "constitutions ranked by DFT": 30, "forms that DFT began to relax": 9}, "other_forms": [{"form": "[In(C₂H₄NO₂)(H₂O)₅]²⁺", "spin": "singlet", "shape": "pentagonal bipyramidal", "donors": {"carbonyl O of C₂H₄NO₂": 1, "O on N of C₂H₄NO₂": 1, "H₂O": 5}, "the_ligands'_movable_protons_are_on": {"amide N": 1}, "free_energy_above_it_with_no_outer_waters_kJ_per_mol": {"ωB97M-V": 7.9, "PBE0-D3(BJ)": 13.9, "r²SCAN-D4": 4.8, "LC-ωPBE-D3(BJ)": 16.0}}, {"form": "[In(C₂H₄NO₂)(H₂O)₆]²⁺", "spin": "singlet", "shape": "dodecahedral", "donors": {"carbonyl O of C₂H₄NO₂": 1, "O on N of C₂H₄NO₂": 1, "H₂O": 6}, "the_ligands'_movable_protons_are_on": {"amide N": 1}, "free_energy_above_it_with_no_outer_waters_kJ_per_mol": {"ωB97M-V": 23.2, "PBE0-D3(BJ)": 35.2, "r²SCAN-D4": 18.0, "LC-ωPBE-D3(BJ)": 39.4}}], "B3LYP-D4_harmonic_wavenumbers_cm⁻¹": "42 53 58 70 80 83 99 109 117 125 136 140 154 166 239 277 284 306 345 350 380 441 465 470 486 517 547 554 639 650 657 680 685 687 996 1020 1039 1122 1326 1371 1414 1430 1532 1573 1579 1582 1590 1626 3047 3133 3161 3561 3714 3716 3722 3724 3784 3790 3796 3797", "B3LYP-D4_atoms_Å": "In 0.000 0.000 0.000; C -2.303 3.626 0.746; C -1.705 2.265 0.626; O -0.617 2.080 -0.026; N -2.305 1.240 1.202; O -1.809 -0.025 1.133; H -2.507 4.017 -0.263; H -1.572 4.294 1.227; H -3.231 3.612 1.332; O 1.322 0.286 1.786; O 1.779 0.439 -1.231; O -0.975 -0.448 -1.958; O 0.397 -2.162 0.171; H 1.260 -2.401 0.556; H 2.178 1.311 -1.060; H 0.903 0.040 2.629; H -0.438 -0.962 -2.586; H 0.319 -2.667 -0.659; H -3.171 1.343 1.732; H -1.828 -0.913 -1.889; H 2.502 -0.208 -1.144; H 2.173 -0.187 1.762", "forms_compared_with_outer_waters": {"about": "Each is from its own search, and as DFT left it. Their free energies are by ωB97M-V and the learned potential's vibrations, and are unsure by about 10 kJ/mol. ", "forms": [{"form": "[In(C₂H₄NO₂)(H₂O)₄]²⁺", "spin": "singlet", "shape": "octahedral", "donors": {"carbonyl O of C₂H₄NO₂": 1, "O on N of C₂H₄NO₂": 1, "H₂O": 4}, "the_ligands'_movable_protons_are_on": {"amide N": 1}, "free_energy_kJ_per_mol": 0}, {"form": "[In(C₂H₄NO₂)(H₂O)₅]²⁺", "spin": "singlet", "shape": "pentagonal bipyramidal", "donors": {"carbonyl O of C₂H₄NO₂": 1, "O on N of C₂H₄NO₂": 1, "H₂O": 5}, "the_ligands'_movable_protons_are_on": {"amide N": 1}, "free_energy_kJ_per_mol": 17}, {"form": "[In(C₂H₄NO₂)(H₂O)₅]²⁺", "spin": "singlet", "shape": "capped trigonal prismatic", "donors": {"carbonyl O of C₂H₄NO₂": 1, "O on N of C₂H₄NO₂": 1, "H₂O": 5}, "the_ligands'_movable_protons_are_on": {"amide N": 1}, "free_energy_kJ_per_mol": 22}]}, "its_clusters_with_outer_waters": [{"hydrogen_bonds_given_to_the_outer_waters": 9, "hydrogen_bonds_taken_from_them": 2, "ωB97M-V_charge_on_them_e": 0.65, "B3LYP-D4_bonds_to_the_centre_Å": {"carbonyl O of C₂H₄NO₂": [2.189], "O on N of C₂H₄NO₂": [2.193], "H₂O": [2.168, 2.179, 2.197, 2.239]}, "ωB97M-V_chemical_potential_less_that_with_no_outer_waters_kJ_per_mol": -58.8}], "the_first_cluster's_B3LYP-D4_atoms_Å": "In 0.000 0.000 0.000; C -2.871 3.224 0.837; C -2.102 1.958 0.646; O -0.958 1.967 0.074; N -2.626 0.829 1.080; O -1.963 -0.354 0.911; H -3.049 3.685 -0.147; H -2.265 3.923 1.433; H -3.830 3.047 1.340; O 1.078 0.491 1.850; O 1.713 0.648 -1.162; O -0.885 -0.413 -2.015; O 0.450 -2.105 0.344; H 1.421 -2.326 0.306; H 2.427 1.144 -0.687; H 0.633 0.214 2.705; H -0.353 -1.063 -2.547; H -0.039 -2.746 -0.251; H -3.559 0.754 1.540; H -1.755 -0.862 -1.878; H 2.168 -0.124 -1.634; H 2.014 0.163 1.885; O 3.096 -2.487 0.248; H 3.510 -3.299 0.577; H 3.426 -1.749 0.818; O -0.962 -3.683 -1.252; H -1.822 -3.206 -1.218; H -1.130 -4.613 -0.966; O -4.647 -1.927 3.645; H -5.073 -2.696 3.236; H -3.683 -2.035 3.455; O 3.806 1.909 0.042; H 4.531 2.088 -0.579; H 3.631 2.756 0.483; O -1.964 -1.944 3.054; H -1.977 -1.388 2.228; H -1.585 -2.795 2.787; O 0.438 -2.447 -3.211; H -0.037 -3.082 -2.619; H 0.239 -2.715 -4.121; O -0.134 -0.196 4.105; H 0.464 -0.604 4.749; H -0.771 -0.907 3.848; O 3.670 -0.262 1.695; H 3.919 0.515 1.141; H 4.243 -0.238 2.476; O 2.831 -1.427 -2.297; H 3.038 -1.927 -1.476; H 2.045 -1.880 -2.679; O -5.120 0.396 2.268; H -5.010 -0.438 2.790; H -5.398 1.065 2.912; O -3.013 -1.844 -1.079; H -3.969 -1.788 -1.225; H -2.817 -1.345 -0.246; O -1.357 -6.287 -0.480; H -0.865 -6.504 0.329; H -2.283 -6.474 -0.257"}], "run_times": ["a search by a learned potential (OrbMol-v2, with a cheap continuum), with single points by B3LYP-D4 in C-PCM water in PySCF, 3 runs (3 to 25 atoms): 18 to 179 s each on 8 vCPUs (AMD EPYC, Intel Xeon).", "relaxation of the likeliest forms by B3LYP-D4 in C-PCM water, in PySCF, 3 runs (19 to 28 atoms): 99 to 1,804 s each on 8 vCPUs (AMD EPYC, Intel Xeon).", "a search by a learned potential (OrbMol-v2, with a cheap continuum), with single points and forces by B3LYP-D4 in C-PCM water in PySCF, 2 runs (25 to 28 atoms): 411 to 792 s each on 8 vCPUs (AMD EPYC).", "relaxation of the likeliest forms by B3LYP-D4 in C-PCM water, in PySCF, 2 runs (3 to 9 atoms): 17 to 93 s each on 4 vCPUs (AMD EPYC).", "vibrations by B3LYP-D4 in C-PCM water, in PySCF, 2 runs (3 to 9 atoms): 5 to 78 s each on 4 vCPUs (AMD EPYC).", "def2-TZVPD single points in PySCF, in four functionals in SMD water, and in ωB97M-V also in C-PCM and a vacuum, 9 runs (3 to 25 atoms): 11 to 760 s each on 4 vCPUs (AMD EPYC, Intel Xeon).", "vibrations by B3LYP-D4 in C-PCM water, in PySCF, 6 runs (19 to 28 atoms): 238 to 1,264 s each on 16 vCPUs (AMD EPYC, Intel Xeon).", "a search of outer waters by a learned potential (OrbMol-v2, with a cheap continuum), 10 runs (45 to 64 atoms): 548 to 1,308 s each on 32 vCPUs (AMD EPYC, Intel Xeon).", "relaxation with outer waters by B3LYP-D4 in C-PCM water, in PySCF, 9 runs (45 to 61 atoms): 531 to 1,228 s each on 16 vCPUs (AMD EPYC, Intel Xeon).", "def2-TZVPD single points in PySCF, in three functionals in SMD water, 5 runs (45 to 55 atoms): 572 to 1,727 s each on 16 vCPUs (AMD EPYC, Intel Xeon).", "def2-TZVPD single points in PySCF, in three functionals in SMD water, 5 runs (58 to 64 atoms): 846 to 1,374 s each on 32 vCPUs (AMD EPYC, Intel Xeon).", "vibrations with outer waters by B3LYP-D4 in C-PCM water, in PySCF, 10 runs (45 to 58 atoms): 1,461 to 2,340 s each on 32 vCPUs (AMD EPYC, Intel Xeon).", "def2-TZVPD single points in PySCF, in four functionals in SMD water, and in ωB97M-V also in C-PCM and a vacuum (28 atoms): 501 s on 8 vCPUs (Intel Xeon).", "relaxation with outer waters by B3LYP-D4 in C-PCM water, in PySCF (64 atoms): 787 s on 32 vCPUs (AMD EPYC)."]}